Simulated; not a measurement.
{"material": "ZrO2 with Ti on 6.25% of the cation sites, as a (001) film at +2% biaxial strain", "wanted": "its permittivity, stiffness and piezoelectric constants", "series": ["Fluorite oxides with 2 Ti on cation sites, in a cell of 32 formula units, as a (001) film at +2% strain: the host changes", "ZrO2 with 2 X on cation sites, in a cell of 32 formula units, as a (001) film at +2% strain: the element X changes", "ZrO2 with 2 Ti on cation sites, in a cell of 32 formula units, as a (001) film: the strain changes", "ZrO2 with n Ti on cation sites, in a cell of 32 formula units, as a (001) film at +2% strain: the number n changes"], "method": "Plane-wave PAW DFT in our DFT code, at 0 K, in a neutral periodic cell of 32 formula units, Zr30Ti2O64, with a smooth cutoff centred at 570 eV (510 in HSE06). Structures were searched with the learned potential PET-MAD, and relaxed on the forces of r²SCAN+rVV10. The cations are in one fixed quasi-random arrangement. The search for the tetragonal phase leans against forms in which Hf and Zr lose their eighth bond, so such a form can lie lower. The film is a bulk cell with no surfaces, whose plane is held at this strain from the same composition's stress-free polar phase (positive is tensile). It can stretch and shear out of that plane. The other phases are clamped to that plane, each in the lowest of the orientations that fit it best. One that wasn't found may last in an orientation that fits less well. Values in r²SCAN, PBEsol and LDA are each relaxed again in that functional, on its own lattice. Gaps are between the last filled and the first empty level on four k-points that include Γ, after a search for lower electronic states, and HSE06's are on the r²SCAN+rVV10 structures. Optical permittivities and Born charges are by perturbation theory, on k-points that our DFT code refines. The ions' harmonic response, the stiffness and the Berry phases are by finite differences on the k-point (¼, ¼, ¼).", "definitions": "Permittivities are relative and at fixed strain, stiffnesses are at fixed field, and piezoelectric constants are the proper ones. All are those of one domain, with no part from moving walls, hopping defects or a change of phase. Axes 1, 2 and 3 are x, y and z, which lie along or near each cell's a, b and c. In the polar phase a is the long axis, and c points along the polarisation as counted from the fluorite structure. The tetragonal phase has a cell like the fluorite's, and its fourfold axis is that of its largest shift, which is usually a. d33f is along the normal of the film, with the plane across it clamped. A mean is a third of the trace. Stiffnesses are the slopes of the stress in the strained state, and C13 is that of σ3. The effective polar frequency is that at which one vibration with all the Born charges' strength would give the ions' part of the permittivity. The shifts are means along axis 3, for a field or a strain along it, and linearity is tested only there. Coordinations are Hoppe's effective ones.", "known_errors": ["Mean errors of r²SCAN+rVV10 against measurements at room temperature, with marks that were set beforehand: monoclinic and polar fluorites' static permittivity, 17% on 4 values (mark 25%); bulk yttria-stabilised zirconia's static permittivity, 21% on 4 values (mark 20%) and 44% on 1 change with doping, which misses; doped tetragonal and cubic films' static permittivity, 41% on 6 values (mark 25%), which misses; yttria-stabilised zirconia's optical permittivity, 9% on 1 value (mark 10%).", "For HfO2 and its alloys alone, the sizes were off by these amounts: static permittivity −31 to +145% (8 values).", "For ZrO2 and its alloys alone, the sizes were off by these amounts: static permittivity −11 to +27% (6 values); optical permittivity +9% (1 value).", "Laboratories differ by up to about half on these permittivities. Stiffnesses, piezoelectric constants, strained films and uncompensated vacancies weren't checked against measurements.", "Against denser k-meshes, in one or two doped cells, the semilocal permittivities, stiffnesses and e33 moved by 0.2% at most, and the shears' e by under 2%, but the one k-point splits tetragonal HfO2's two equal principal values by up to 6%.", "In 16 polar cells VASP, along our DFT code's patterns of shifts, differed on average by 2.9% in the ions' part of ε33, 3.7% in e33 and 0.6% in C33.", "In 3 doped hafnias, the standard deviation between two or three quasi-random arrangements was 0 to 2% in the monoclinic phase's mean static permittivity, 1 to 5% in the polar one's, 18 to 39% in the tetragonal one's and 7 to 43% in e33.", "In 5 doped zirconias, the standard deviation between two or three quasi-random arrangements was 0 to 1% in the monoclinic phase's mean static permittivity, 1 to 10% in the polar one's, 2 to 7% in the tetragonal one's and 3 to 32% in e33."], "doubts": ["Some of these results are doubtful; see the notes after them."], "phases": {"polar orthorhombic (Pca2₁)": {"mean_static_permittivity": {"r²SCAN+rVV10": 29.6, "r²SCAN": 31.4, "PBEsol": 31.2, "LDA": 28.9}, "static_permittivity_normal_to_the_film": {"r²SCAN+rVV10": 31.8, "r²SCAN": 34.0, "PBEsol": 32.7, "LDA": 30.2}, "static_permittivity_11_22_33": {"r²SCAN+rVV10": [22.7, 34.2, 31.8], "r²SCAN": [22.6, 37.7, 34.0], "PBEsol": [24.6, 36.3, 32.7], "LDA": [23.7, 32.7, 30.2]}, "mean_optical_permittivity": {"r²SCAN+rVV10": 5.12, "r²SCAN": 5.08, "PBEsol": 5.6, "LDA": 5.61}, "e33_C_per_m2": {"r²SCAN+rVV10": -2.28, "r²SCAN": -2.24, "PBEsol": -2.18, "LDA": -2.52}, "e31_C_per_m2": {"r²SCAN+rVV10": -3.47, "r²SCAN": -3.99, "PBEsol": -3.34, "LDA": -3.04}, "e32_C_per_m2": {"r²SCAN+rVV10": -2.37, "r²SCAN": -2.45, "PBEsol": -2.3, "LDA": -2.39}, "e15_C_per_m2": {"r²SCAN+rVV10": -0.64, "r²SCAN": -0.77, "PBEsol": -0.66, "LDA": -0.58}, "e24_C_per_m2": {"r²SCAN+rVV10": 0.64, "r²SCAN": 0.6, "PBEsol": 0.68, "LDA": 0.61}, "d33f_pm_per_V": {"r²SCAN+rVV10": -6.68, "r²SCAN": -6.75, "PBEsol": -6.63, "LDA": -7.7}, "C11_C22_C33_GPa": {"r²SCAN+rVV10": [213, 351, 346], "r²SCAN": [165, 344, 345], "PBEsol": [214, 338, 333], "LDA": [253, 350, 335]}, "C23_C13_C12_GPa": {"r²SCAN+rVV10": [109, 61, 59], "r²SCAN": [109, 46, 41], "PBEsol": [107, 66, 62], "LDA": [105, 74, 73]}, "C44_C55_C66_GPa": {"r²SCAN+rVV10": [78, 55, 91], "r²SCAN": [76, 36, 80], "PBEsol": [73, 53, 88], "LDA": [78, 64, 102]}, "gap_eV": {"r²SCAN+rVV10": 3.5, "r²SCAN": 3.55, "PBEsol": 3.09, "LDA": 3.05, "HSE06": 4.76}, "lattice_constants_A": {"r²SCAN+rVV10": [5.37, 5.141, 5.02], "r²SCAN": [5.394, 5.154, 5.037], "PBEsol": [5.354, 5.131, 5.005], "LDA": [5.305, 5.095, 4.958]}, "what_explains_them_in_r²SCAN+rVV10": {"angles_deg": [90.5, 90.0, 90.0], "volume_per_cation_site_A3": 34.64, "density_g_per_cm3": 5.777, "by_element": {"Ti": {"coordination": 5.3, "bond_A": 1.975, "bader_charge_e": 2.35, "mean_born_charge_e": 5.31, "shift_against_O_pm_per_MV_per_cm": 1.19, "shift_against_O_pm_per_percent_of_strain": -1.37}, "Zr": {"coordination": 6.5, "bond_A": 2.148, "bader_charge_e": 2.69, "mean_born_charge_e": 5.4, "shift_against_O_pm_per_MV_per_cm": 1.12, "shift_against_O_pm_per_percent_of_strain": -1.56}, "O": {"coordination": 3.2, "bond_A": 2.135, "bader_charge_e": -1.34, "mean_born_charge_e": -2.69}}, "mean_stress_in_the_plane_GPa": 6.9, "anions'_mean_polar_shift_A": 0.237, "effective_polar_frequency_per_cm": 279, "ions'_part_of_the_permittivity_33": {"linear": 26.7, "between fields of ±1 MV/cm": 26.8}, "with_the_ions_clamped": {"e33_C_per_m2": 0.6, "C33_GPa": 410}, "ions'_part_of_e33_C_per_m2": {"linear": -2.88, "between strains of ±0.5%": -2.88}}}, "tetragonal (P4₂/nmc)": {"not_found": "It relaxed to a structure nearer to the monoclinic phase. It ended 0.08 Å rms from the pure monoclinic phase, with 0 atoms over 0.7 Å from its sites, and 11% of the way to the tetragonal phase."}, "monoclinic (P2₁/c)": {"orientation": "It has its long axis (when stress-free) in the film's plane and its twofold axis in the film's plane.", "mean_static_permittivity": {"r²SCAN+rVV10": 21.0, "r²SCAN": 21.7, "PBEsol": 21.6, "LDA": 20.3}, "static_permittivity_normal_to_the_film": {"r²SCAN+rVV10": 24.5, "r²SCAN": 25.4, "PBEsol": 25.1, "LDA": 23.5}, "static_permittivity's_principal_values": {"r²SCAN+rVV10": [17.0, 21.4, 24.6], "r²SCAN": [17.5, 22.1, 25.6], "PBEsol": [17.8, 21.9, 25.2], "LDA": [16.8, 20.6, 23.5]}, "mean_optical_permittivity": {"r²SCAN+rVV10": 4.96, "r²SCAN": 4.93, "PBEsol": 5.4, "LDA": 5.39}, "gap_eV": {"r²SCAN+rVV10": 3.44, "r²SCAN": 3.47, "PBEsol": 3.02, "LDA": 3.01, "HSE06": 4.68}, "lattice_constants_A": {"r²SCAN+rVV10": [5.37, 5.141, 5.133], "r²SCAN": [5.394, 5.154, 5.143], "PBEsol": [5.354, 5.131, 5.126], "LDA": [5.305, 5.095, 5.09]}, "what_explains_them_in_r²SCAN+rVV10": {"angles_deg": [90.0, 99.5, 90.0], "volume_per_cation_site_A3": 34.94, "density_g_per_cm3": 5.727, "by_element": {"Ti": {"coordination": 5.4, "bond_A": 1.99, "bader_charge_e": 2.35, "mean_born_charge_e": 5.19, "shift_against_O_pm_per_MV_per_cm": 1.31}, "Zr": {"coordination": 6.7, "bond_A": 2.137, "bader_charge_e": 2.68, "mean_born_charge_e": 5.32, "shift_against_O_pm_per_MV_per_cm": 0.69}, "O": {"coordination": 3.4, "bond_A": 2.13, "bader_charge_e": -1.33, "mean_born_charge_e": -2.66}}, "mean_stress_in_the_plane_GPa": 0.1, "effective_polar_frequency_per_cm": 340, "ions'_part_of_the_permittivity_33": {"linear": 19.4, "between fields of ±1 MV/cm": 19.4}}}}, "changes": {"from": "ZrO2 with Ti on 6.25% of the cation sites, as a (001) film at 0% biaxial strain", "the polar phase's static permittivity normal to the film": {"r²SCAN+rVV10": 1.2, "r²SCAN": 2.4, "PBEsol": 1.7, "LDA": 2.6, "methods_agree_on_the_sign": "yes"}, "the polar phase's e33, in C/m²": {"r²SCAN+rVV10": -0.11, "r²SCAN": -0.3, "PBEsol": -0.2, "LDA": -0.58, "methods_agree_on_the_sign": "yes"}, "the polar phase's d33 with its plane clamped, in pm/V": {"r²SCAN+rVV10": -0.57, "r²SCAN": -1.31, "PBEsol": -0.91, "LDA": -2.41, "methods_agree_on_the_sign": "yes"}}, "r²SCAN+rVV10_structure_of_the_polar_phase": {"cell_A": [[10.739, 0.0, 0.0], [0.0, 10.282, 0.0], [0.004, -0.088, 10.039]], "fractional_positions": {"Ti": "0.9732 0.0037 0.9935; 0.7754 0.5037 0.7389", "Zr": "0.9843 0.9922 0.4999; 0.0132 0.7635 0.7569; 0.0170 0.7592 0.2466; 0.9802 0.4923 0.9960; 0.9902 0.4954 0.4984; 0.0121 0.2572 0.7464; 0.0139 0.2547 0.2495; 0.7625 0.9915 0.7500; 0.7676 0.9955 0.2452; 0.7367 0.7517 0.9961; 0.7358 0.7597 0.4982; 0.7674 0.4916 0.2531; 0.7319 0.2610 0.9970; 0.7382 0.2619 0.5068; 0.4887 0.9907 0.0005; 0.4865 0.9921 0.5017; 0.5100 0.7522 0.7476; 0.5171 0.7540 0.2504; 0.4826 0.4887 0.0042; 0.4854 0.4939 0.5024; 0.5117 0.2556 0.7512; 0.5182 0.2559 0.2552; 0.2634 0.9927 0.7551; 0.2682 0.9898 0.2516; 0.2371 0.7541 0.0027; 0.2334 0.7574 0.5030; 0.2616 0.4936 0.7513; 0.2636 0.4884 0.2517; 0.2354 0.2513 0.9988; 0.2370 0.2545 0.4999", "O": "0.8563 0.8588 0.8718; 0.8879 0.8587 0.6225; 0.8604 0.8590 0.3698; 0.9035 0.8710 0.1174; 0.9276 0.5961 0.8226; 0.8177 0.5927 0.5780; 0.9323 0.5944 0.3268; 0.8200 0.5958 0.0800; 0.8465 0.3704 0.8665; 0.8938 0.3639 0.6222; 0.8639 0.3574 0.3732; 0.8893 0.3553 0.1195; 0.9300 0.0946 0.8314; 0.8217 0.0977 0.5811; 0.9324 0.0932 0.3262; 0.8191 0.0932 0.0685; 0.6079 0.8792 0.8736; 0.6383 0.8924 0.6239; 0.6118 0.8902 0.3741; 0.6478 0.8843 0.1232; 0.6838 0.6375 0.8182; 0.5677 0.6603 0.5703; 0.6824 0.6542 0.3259; 0.5699 0.6535 0.0723; 0.5941 0.3726 0.8892; 0.6485 0.3966 0.6407; 0.6141 0.3902 0.3843; 0.6398 0.3902 0.1318; 0.6776 0.1494 0.8274; 0.5709 0.1597 0.5740; 0.6856 0.1570 0.3277; 0.5718 0.1506 0.0824; 0.3573 0.8585 0.8768; 0.3882 0.8598 0.6276; 0.3622 0.8567 0.3773; 0.3991 0.8598 0.1261; 0.4294 0.5924 0.8274; 0.3197 0.5956 0.5780; 0.4327 0.5897 0.3240; 0.3167 0.5903 0.0782; 0.3510 0.3606 0.8768; 0.3911 0.3613 0.6272; 0.3622 0.3585 0.3777; 0.3899 0.3538 0.1275; 0.4302 0.0929 0.8281; 0.3199 0.0931 0.5774; 0.4333 0.0932 0.3280; 0.3183 0.0892 0.0737; 0.1015 0.8977 0.8902; 0.1371 0.8912 0.6331; 0.1110 0.8892 0.3811; 0.1555 0.8718 0.1395; 0.1776 0.6589 0.8255; 0.0682 0.6575 0.5795; 0.1803 0.6508 0.3307; 0.0682 0.6498 0.0749; 0.1030 0.3891 0.8732; 0.1416 0.3895 0.6239; 0.1118 0.3878 0.3741; 0.1390 0.3798 0.1243; 0.1803 0.1587 0.8205; 0.0692 0.1558 0.5735; 0.1817 0.1549 0.3224; 0.0644 0.1367 0.0712"}}, "notes_on_the_results": {"doubts": ["The polar phase's softest strain has a modulus of 52 GPa in r²SCAN+rVV10, 33 GPa in r²SCAN, 50 GPa in PBEsol and 60 GPa in LDA, so the constants d that involve it are uncertain."]}, "run_times": ["one phase's search with PET-MAD, and its r²SCAN+rVV10 relaxations in our DFT code, 3 runs (96 atoms): 182 to 256 s each on 4 vCPUs (AMD EPYC).", "one phase's search with PET-MAD, and its r²SCAN+rVV10 relaxations in our DFT code, 3 runs (96 atoms): 153 to 259 s each on 8 vCPUs (AMD EPYC).", "one phase's r²SCAN+rVV10 relaxations in our DFT code as a clamped film, with starts and steps from PET-MAD, 3 runs (96 atoms): 209 to 512 s each on 8 vCPUs (Intel Xeon).", "r²SCAN+rVV10 relaxations and responses to fields and strains, for 2 phases, in our DFT code (96 atoms): 1,821 s on 16 vCPUs (AMD EPYC).", "the phases relaxed again in r²SCAN, in our DFT code, with steps from PET-MAD (96 atoms): 274 s on 8 vCPUs (Intel Xeon).", "r²SCAN relaxations and responses to fields and strains, for 2 phases, in our DFT code (96 atoms): 1,564 s on 16 vCPUs (Intel Xeon).", "the phases relaxed again in PBEsol, in our DFT code, with steps from PET-MAD (96 atoms): 97 s on 8 vCPUs (AMD EPYC).", "PBEsol relaxations and responses to fields and strains, for 2 phases, in our DFT code (96 atoms): 910 s on 16 vCPUs (Intel Xeon).", "the phases relaxed again in LDA, in our DFT code, with steps from PET-MAD (96 atoms): 169 s on 8 vCPUs (AMD EPYC).", "LDA relaxations and responses to fields and strains, for 2 phases, in our DFT code (96 atoms): 950 s on 16 vCPUs (Intel Xeon).", "HSE06 single points in our DFT code, with a search for lower electronic states (96 atoms): 859 s on 16 vCPUs (Intel Xeon)."]}